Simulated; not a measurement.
{"formula": "Fe2Ni2Pd2Pt", "space_group": "C2/m", "property": "electric field gradients and quadrupole couplings", "method": {"name": "r²SCAN", "program": "our DFT code", "known_error": "These runs use our DFT code's usual PAW data, as the ground state did."}, "notes": ["The gradients are for atoms at rest. Vzz is the tensor's principal value of largest size. A coupling is the size of eQVzz/h, for the isotope's tabulated quadrupole moment Q (Stone, IAEA, INDC(NDS)-0833, 2021).", "Spin–orbit coupling is left out, which can move the gradients at and beside Pt. In our tests it moved some heavy elements' by next to nothing, and Bi's in Bi₂Se₃ by over half.", "We haven't compared a gradient at Pt with measurement, so the known error doesn't cover it.", "The gradients are those of the magnetic state, whose order, uneven filling of the orbitals or slight distortion can give a site a gradient or an asymmetry that the structure's symmetry forbids. Where it makes a site's atoms differ, the largest is given. An NQR line leaves out the hyperfine field of that order, which would split it.", "The remaining notes are on the crystal's structure and ground state.", "r²SCAN puts the magnetic metals Cr, Fe and Co too low in energy beside many of their compounds, so one that has been made can seem unstable, most of all where that element is among its competing phases.", "r²SCAN can give a metal moments that are too large, or that the real one lacks, and can choose the wrong order."], "caution": "Some of these results are doubtful; see the notes after them.", "structure": {"cell": {"a": 8.225, "b": 3.81, "c": 5.947, "beta": 100.15}, "sites": [["Fe", "4i", 0.2904, 0, 0.8327], ["Ni", "4i", 0.1446, 0, 0.4357], ["Pd", "4i", 0.4189, 0, 0.283], ["Pt", "2a", 0, 0, 0]], "relaxed_in": "r²SCAN", "starting_structure": "a calculated one from the Alexandria database"}, "values": {"sites": {"Fe": {"Vzz_1e21_V_per_m2": -1.27, "asymmetry": 0.74}, "Ni": {"Vzz_1e21_V_per_m2": -3.9, "asymmetry": 0.09, "isotope": "61Ni", "quadrupole_coupling_size_MHz": 15.3, "highest_NQR_line_MHz": 7.66}, "Pd": {"Vzz_1e21_V_per_m2": 1.97, "asymmetry": 0.55, "isotope": "105Pd", "quadrupole_coupling_size_MHz": 31.5, "highest_NQR_line_MHz": 8.98}, "Pt": {"Vzz_1e21_V_per_m2": 5.63, "asymmetry": 0.73, "Vzz_axis": "at 47° to its shortest bond (to Fe)"}}}, "ground_state": {"method": "r²SCAN", "program": "our DFT code", "energy_above_hull_meV_per_atom": 79, "magnetic_order": "ferromagnetic"}, "notes_on_the_results": {"notes": ["By Löwdin's projections in our DFT code, Pt's d orbitals hold 9.10 electrons, and dxy + dx²−y² − (dxz + dyz)/2 − dz² is −0.02, with z along the axis of Vzz. These counts move charge from anions to cations, so they compare only between sites with like neighbours, and to about 0.03 electron. A positive imbalance makes Vzz more positive, but uneven p orbitals, which aren't counted, often outweigh it.", "The gradient at Pd and Pt is what is left of large parts that cancel. In our repeats of gradients over 0.3 × 10²¹ V/m² that passed our other checks, our DFT code's and VASP's sizes differed by over a quarter at 3 of 36 sites of Pd.", "The gradient at Ni is less sure than the known error says. In our repeats of gradients over 0.3 × 10²¹ V/m² that passed our other checks, our DFT code's and VASP's sizes differed by over a quarter at 17 of 48 sites of Ni, against 4% of the sites of most other elements.", "At Fe, Ni and Pd, a coarser mesh of k-points may change the gradient by up to a quarter, or by 0.04 × 10²¹ V/m² where it is small."]}, "run_times": {"this_property": ["Our DFT code, r²SCAN single point with electric field gradients (7 atoms, 4,608 k-points, spin-polarised): 5.1 min on 16 vCPUs (Intel Xeon).", "Our DFT code, r²SCAN single point with electric field gradients on a coarser k-mesh as a check (7 atoms, 2,160 k-points, spin-polarised): 72 s on 16 vCPUs (Intel Xeon).", "Our DFT code, r²SCAN single point (7 atoms, 980 k-points, spin-polarised): 58 s on 16 vCPUs (AMD EPYC).", "Together these used 1.9 vCPU-hours."]}}